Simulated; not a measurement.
{"formula": "Sc6Zn2In", "space_group": "Immm", "property": "orbital make-up of the electronic states", "method": {"name": "r²SCAN, with Löwdin's projections of the states", "program": "our DFT code", "known_error": "In our tests on 61 crystals, our DFT code and VASP agreed within 0.05 eV on a centre and 1 point on a share nine times in ten, but another choice of orbitals often changes a share by 10 to 60% of itself, and typically moves a centre by 0.1 eV, or by 0.3 for an early metal's d and 0.7 for a metal's p."}, "notes": ["Our DFT code projects the states on free atoms' orbitals, made orthogonal by Löwdin's method, and our own script averages over energy, so counts and shares are approximate.", "A shell's centre is the mean energy of the middle 80% of its filled states, over all its element's atoms, and its marks are the means around their 10% and 90% points. Its count includes its share of the bonds, so a formally empty shell has one too.", "In our tests against measurement (in arXiv:1505.05245 and arXiv:2007.11150), r²SCAN put the d states of Zn and Cd 1.6 to 3.2 eV too high.", "Energies are from the Fermi level, and states are counted down to −17 eV. A shell may have gaps between its marks, so its centre is a mean and needn't be a level. Weight in a distant band can pull a mark far out, and the centre too.", "Densities of states are of both spins, and are converged to about 5%, except beside narrow peaks and in dips. Those at the Fermi level are averaged over about 0.1 eV, so beside a steep edge they take in its tail.", "The rest of the states lies in shells that aren't named, such as most elements' outer s, or in no orbital, as between the atoms. Most metals' empty p shells aren't projected on, so their neighbours' counts and shares take in part of that weight.", "The d shell of Sc is wide enough to take in part of the neighbours' states, so its weight in the filled states and at the Fermi level can be too high.", "These states are calculated without spin–orbit coupling, which would split In 5p."], "values": {"filled_shells": {"Sc 3d": {"electrons_per_atom": 1.9, "centre_eV": -1.08, "lower_mark_eV": -3.7, "upper_mark_eV": -0.2}, "Zn 3d": {"electrons_per_atom": 9.9, "centre_eV": -7.25, "lower_mark_eV": -7.6, "upper_mark_eV": -7.0}, "In 5s": {"electrons_per_atom": 1.3, "centre_eV": -5.87, "lower_mark_eV": -7.1, "upper_mark_eV": -3.1}, "In 5p": {"electrons_per_atom": 3.1, "centre_eV": -1.97, "lower_mark_eV": -3.8, "upper_mark_eV": -0.7}}, "states_at_the_fermi_level_per_eV_per_atom": 0.74, "mean_states_per_eV_per_atom_in_ranges_from_the_fermi_level": {"−1.5 to 0 eV": 0.91, "−0.3 to 0 eV": 0.98, "0 to 0.3 eV": 0.81, "0 to 1.5 eV": 1.19}, "shares_at_the_fermi_level_percent": {"Sc 3d": 80, "In 5p": 2, "the rest": 17}, "states_at_the_fermi_level_per_eV_per_atom_of_its_element": {"Sc 3d": 0.89, "Zn 3d": 0.015, "In 5s": 0.015, "In 5p": 0.16}}, "structure": {"cell": {"a": 9, "b": 8.978, "c": 9.834}, "sites": [["Sc", "8l", 0, 0.2051, 0.183], ["Sc", "8m", 0.2941, 0, 0.2394], ["Sc", "8n", 0.3102, 0.2816, 0], ["Zn", "4e", 0.1452, 0, 0], ["Zn", "4i", 0, 0, 0.3774], ["In", "2b", 0, 0.5, 0.5], ["In", "2d", 0.5, 0, 0.5]], "relaxed_in": "r²SCAN", "starting_structure": "a calculated one from the Alexandria database"}, "ground_state": {"method": "r²SCAN", "program": "our DFT code", "energy_above_hull_meV_per_atom": 58, "magnetic_order": "none"}, "notes_on_the_results": {"notes": ["Within 1.5 eV of the Fermi level the density of states, per eV and atom and averaged over about 0.1 eV, is highest (1.67) at +1.00 eV. Within 1.5 eV of the Fermi level it is lowest (0.56) at the lower end of that range."]}, "run_times": {"this_property": ["Our DFT code, r²SCAN single point with density of states (18 atoms, 6×6×6 k-mesh, 11×11×11 k-mesh for the density of states): 59 s on 16 vCPUs (AMD EPYC)."]}}